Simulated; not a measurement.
{"material": "amorphous Nb₁₁Te₈₉ oxide", "family": "optical oxide films and glasses", "design": {"base": "Te", "second": "Nb", "second_percent": 11, "third": null, "third_percent": 0, "fourth": null, "fourth_percent": 0}, "nominal_atomic_percent": {"Nb": 3.6, "O": 67.27, "Te": 29.13}, "method": "One cell of this glass, which learned potentials quenched from the melt and DFT then relaxed. One cell's values scatter about the glass's. Springs kept the hot anions from pairing. So fast a quench leaves more disorder than a real glass has, and the composition may really crystallise or unmix. VASP then calculated the cells in r²SCAN+rVV10 at one k-point, without spin. A cell counts as relaxed if no force is over 0.15 eV/Å. A learned potential proposes how the ions follow a strain or a field, and directions in which it slides are pinned. That can leave one cell's modulus a fifth too high. The moduli are Voigt's averages, an upper bound. Neighbours are counted within 1.32 times the cation's usual distance to its three nearest anions, and their means are over the cations. The mean bond length averages each kind of bond's median. The formation energy is from the elements' crystals and molecules, whose runs had their own cutoff and k-meshes, with no correction. The electrons' responses are plain r²SCAN's. The spectrum is of independent electrons on a finer mesh, with the empty bands raised by HSE06's shift. Tauc's line is fitted where α is 30,000 to 200,000 per cm, and no gap is given where it ends well below the cells' lowest transitions. The index is at 633 nm, from ε∞ in a finite field, with that spectrum's dispersion.", "check_against_measurements": {"summary": "Against measurements on dense films and bulk glasses of oxides and oxynitrides, this method's mean error, and its root-mean-square error in a change, were: density 1% low and 5% (45 cases); Young's modulus 18% low and 21% (29 cases); index 1% high and 3% (34 cases); dielectric constant κ 3% low and 37% (76 cases); Tauc gap 13% low and 23% (31 cases, and 1 with no value). Over amorphous materials of all sorts, they were 1% high and 2% for 50 bond lengths, and 1% high and 13% for 53 coordination numbers. No formation energy or thermal conductivity was compared.", "properties": {"density": {"bar": "met", "least_change_taken_as_resolved": "12%"}, "Young's modulus": {"bar": "missed, with an error in a change of 21% (23% among films), against a bar of 11% and 64% for predicting no change", "least_change_taken_as_resolved": "26%"}, "refractive index": {"bar": "missed, with an error in a change of 4.1% among films, against a bar of 3.5% and 19% for predicting no change", "least_change_taken_as_resolved": "7%"}, "dielectric constant κ": {"bar": "missed, with an error in a change of 37% (45% among films), against a bar of 15% and 90% for predicting no change", "least_change_taken_as_resolved": "57%"}, "Tauc gap": {"bar": "missed, with an error in a change of 23%, against a bar of 9% and 39% for predicting no change", "least_change_taken_as_resolved": "26%"}, "mean bond length": {"bar": "missed, with an error in a change of 2.7% among films, against a bar of 2% and 22% for predicting no change", "least_change_taken_as_resolved": "4%"}, "mean coordination number": {"bar": "missed, with an error in a change of 13% (15% among films), against a bar of 10% and 69% for predicting no change", "least_change_taken_as_resolved": "17%"}}}, "atoms_in_the_cell": {"Nb": 4, "O": 68, "Te": 29}, "density_g_per_cm3": 5.445, "youngs_modulus_gpa": 47.715, "mean_coordination": 4.182, "mean_bond_length_angstrom": 1.945, "formation_energy_ev_per_atom": -1.344, "static_dielectric_constant": 22.384, "refractive_index": 2.218, "tauc_gap_ev": 3.529, "bulk_modulus_gpa": 27.618, "shear_modulus_gpa": 19.684, "electronic_dielectric_constant": 4.621, "hse06_gap_between_levels_at_gamma_ev": 3.846, "failures": [], "structure_from_the_learned_potential": {"cubic_cell_side_angstrom": 11.416, "positions_angstrom": {"Nb": [[8.92, 7.273, 0.568], [3.133, 1.862, 5.628], [2.528, 4.312, 0.031], [2.184, 11.117, 8.462]], "O": [[9.562, 6.888, 5.061], [8.48, 6.716, 2.442], [0.862, 4.222, 1.014], [5.538, 6.006, 2.267], [5.93, 8.514, 3.772], [8.434, 8.244, 7.512], [1.399, 11.396, 1.587], [9.491, 3.66, 1.742], [6.866, 3.001, 7.44], [6.79, 3.966, 1.743], [10.967, 3.343, 8.084], [9.98, 10.046, 9.029], [3.673, 9.567, 5.043], [8.959, 3.439, 6.111], [7.88, 11.354, 10.769], [4.921, 1.852, 5.463], [5.534, 7.286, 6.984], [1.109, 7.306, 6.077], [2.055, 6.752, 8.612], [7.418, 5.53, 6.617], [0.642, 0.777, 8.168], [9.012, 11.264, 1.751], [7.82, 8.888, 0.816], [6.003, 0.21, 8.713], [3.919, 4.309, 1.357], [10.887, 1.005, 3.338], [10.52, 8.163, 1.374], [1.012, 10.198, 5.037], [11.068, 1.899, 0.565], [8.965, 1.101, 8.552], [5.607, 5.739, 4.72], [3.834, 9.829, 8.537], [2.581, 0.724, 4.131], [4.845, 1.994, 2.314], [1.088, 2.47, 5.888], [1.756, 8.828, 0.992], [0.414, 8.388, 10.255], [9.257, 7.737, 10.15], [3.758, 3.991, 9.937], [5.416, 1.952, 11.084], [9.993, 9.593, 3.649], [10.99, 5.575, 3.179], [4.285, 8.186, 1.495], [1.192, 4.36, 9.952], [2.378, 5.856, 3.255], [1.41, 9.445, 7.785], [2.624, 2.32, 0.455], [6.489, 4.982, 9.042], [7.259, 10.551, 3.306], [0.707, 8.03, 3.563], [10.305, 5.834, 0.506], [3.231, 1.157, 9.456], [7.601, 6.064, 11.318], [2.708, 6.243, 0.109], [3.048, 3.609, 4.538], [5.171, 9.934, 10.939], [8.417, 2.818, 10.971], [2.951, 0.419, 6.868], [1.785, 10.695, 10.349], [6.619, 9.6, 6.145], [3.278, 5.938, 6.034], [10.708, 5.878, 8.739], [3.236, 3.083, 7.367], [9.971, 10.71, 6.351], [8.192, 2.261, 3.552], [5.116, 7.062, 10.384], [4.444, 10.651, 2.826], [7.643, 0.831, 5.848]], "Te": [[5.627, 9.808, 9.128], [4.35, 2.523, 8.805], [7.237, 2.553, 5.413], [2.517, 10.271, 3.643], [7.322, 7.832, 6.06], [4.552, 7.27, 3.259], [8.239, 4.295, 7.802], [8.694, 10.667, 7.693], [0.841, 4.99, 8.208], [9.163, 5.599, 3.783], [10.553, 3.879, 0.056], [1.91, 5.106, 4.878], [3.478, 8.003, 11.216], [5.548, 10.409, 4.454], [5.939, 5.379, 10.79], [11.06, 1.844, 6.904], [5.107, 3.971, 2.771], [11.117, 8.799, 5.081], [10.561, 8.153, 8.835], [4.114, 1.117, 0.743], [7.979, 2.455, 1.588], [0.764, 1.681, 2.106], [7.426, 1.485, 9.734], [2.521, 7.941, 7.183], [0.491, 9.953, 0.096], [9.227, 11.355, 3.748], [0.476, 6.928, 1.994], [5.221, 5.446, 6.529], [7.226, 10.617, 1.183]]}}, "structure_relaxed_by_dft": {"cubic_cell_side_angstrom": 11.631, "positions_angstrom": {"Nb": [[8.966, 7.313, 0.396], [3.174, 1.853, 6.019], [2.382, 4.458, 0.117], [2.278, 11.315, 8.847]], "O": [[9.336, 7.113, 4.874], [8.416, 6.708, 2.285], [0.897, 4.332, 1.145], [5.512, 6.118, 2.438], [6.154, 8.513, 3.81], [9.054, 8.309, 7.413], [1.232, 0.018, 1.663], [9.502, 3.629, 1.666], [7.176, 2.97, 7.604], [6.828, 4.09, 1.833], [11.441, 3.221, 8.515], [10.217, 10.134, 8.988], [3.851, 9.675, 5.089], [9.506, 3.746, 6.387], [8.282, 11.535, 10.92], [5.145, 1.854, 5.895], [5.364, 7.462, 7.355], [1.002, 7.749, 6.242], [1.862, 6.931, 8.732], [7.508, 5.57, 6.736], [0.699, 0.686, 8.453], [9.155, 0.015, 1.728], [8.177, 9.157, 0.806], [6.352, 0.021, 8.893], [4.003, 4.467, 1.249], [10.903, 1.29, 3.351], [10.599, 8.092, 1.376], [1.22, 10.412, 5.163], [11.176, 1.885, 0.545], [9.137, 0.901, 8.542], [5.598, 6.02, 4.945], [3.965, 10.105, 8.971], [2.894, 0.736, 4.429], [4.871, 2.125, 2.24], [1.207, 2.3, 6.189], [1.493, 9.008, 1.189], [0.373, 8.68, 10.562], [9.474, 7.916, 10.269], [3.74, 4.061, 10.165], [5.386, 2.063, 11.226], [10.608, 10.142, 3.474], [11.006, 5.862, 3.169], [4.134, 8.242, 1.724], [1.189, 4.675, 10.207], [2.715, 5.797, 3.443], [1.536, 9.67, 8.131], [2.576, 2.42, 0.513], [6.325, 5.193, 9.182], [7.407, 10.694, 3.151], [0.786, 8.186, 3.653], [9.894, 5.702, 0.194], [3.326, 1.197, 9.742], [7.316, 6.707, 11.323], [2.543, 6.441, 0.238], [3.138, 3.577, 4.907], [5.606, 10.084, 11.184], [8.824, 3.006, 10.821], [3.024, 0.387, 7.184], [1.757, 10.928, 10.727], [8.13, 9.68, 5.446], [3.184, 6.028, 6.266], [10.824, 5.841, 8.697], [3.345, 3.033, 7.654], [10.427, 10.992, 6.399], [8.022, 2.092, 3.397], [4.809, 7.176, 10.574], [4.75, 10.916, 3.009], [7.686, 0.747, 5.927]], "Te": [[5.774, 9.862, 9.362], [4.454, 2.627, 9.17], [6.986, 2.4, 5.706], [2.792, 10.561, 3.808], [7.901, 7.895, 5.966], [4.617, 7.297, 3.597], [8.553, 4.397, 7.826], [9.005, 10.626, 7.53], [0.835, 5.049, 8.404], [9.189, 5.661, 3.584], [10.449, 3.766, 11.513], [2.052, 5.108, 5.026], [3.415, 8.102, 0.011], [5.947, 10.372, 4.388], [5.855, 5.584, 10.911], [11.351, 1.818, 7.254], [5.076, 4.133, 2.719], [11.436, 9.192, 5.052], [10.88, 8.301, 9.068], [4.099, 1.274, 0.703], [7.921, 2.513, 1.604], [0.639, 1.754, 2.073], [7.719, 1.271, 9.739], [2.467, 8.107, 7.361], [0.394, 10.232, 0.207], [9.429, 0.018, 3.672], [0.483, 7.227, 2.051], [5.33, 5.72, 6.833], [7.452, 10.823, 1.036]]}}, "run_times": ["melt and quench on the learned potential PET-MAD-S 1.6 (with VASP's single points, to correct its pressure), 6 runs (97 to 101 atoms): 5,233 to 8,472 s each on 4 vCPUs (AMD EPYC).", "r²SCAN+rVV10 relaxation in VASP, 6 runs (97 to 101 atoms): 429 to 2,469 s each on 16 vCPUs (AMD EPYC, Intel Xeon).", "r²SCAN response to a field in VASP, 4 runs (97 to 101 atoms): 1,454 to 2,939 s each on 16 vCPUs (AMD EPYC, Intel Xeon).", "r²SCAN+rVV10 force constants in VASP, 4 runs (97 to 101 atoms): 435 to 937 s each on 16 vCPUs (AMD EPYC, Intel Xeon).", "r²SCAN+rVV10 elastic constants in VASP, 6 runs (97 to 101 atoms): 847 to 1,670 s each on 16 vCPUs (AMD EPYC, Intel Xeon).", "HSE06 levels in VASP, 4 runs (97 to 101 atoms): 206 to 211 s each on 16 vCPUs (AMD EPYC, Intel Xeon).", "r²SCAN optical spectrum in VASP, 4 runs (97 to 101 atoms): 870 to 1,493 s each on 16 vCPUs (AMD EPYC, Intel Xeon)."]}